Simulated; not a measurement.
{"formula": "Mn3Nb6O11", "space_group": "P-3m1", "property": "surface energy and band edges", "of": {"face": "(0 1 -1 1)", "terminations": ["half a plane of Mn, with O at 0.89 Å beneath it as cut", "half a plane of Mn, with NbO2 at 1.00 Å beneath it as cut"]}, "method": {"name": "r²SCAN+U (U = 1.7 eV on Mn) on a slab", "program": "dft"}, "notes": ["The cut leaves half of one plane on each side, and a face that ends in a whole plane can have very different values.", "The slab's two sides differ, so its energy and stress are their means, and any pair of numbers is in the order of the terminations.", "With a U, the d or f electrons at a face may have several states, and no other was sought.", "The slab is bare and stoichiometric. A learned potential (PET-OMat) chose its cut.", "The remaining notes are on the crystal's structure and ground state.", "In our tests on oxides of divalent Mn or Ni, the gap in r²SCAN with a U was mostly too narrow, by up to 1.8 eV.", "r²SCAN+U can choose the wrong magnetic order, or give one to a crystal that really has none."], "caution": "Some of these results are doubtful; see the notes after them.", "values": {"mean_surface_energy_J_per_m2": null, "ionisation_energy_eV": null, "electron_affinity_eV": null}, "structure": {"cell": {"a": 6.086, "c": 7.646}, "sites": [["Mn", "1a", 0, 0, 0], ["Mn", "2d", "1/3", "2/3", 0.0697], ["Nb", "6i", 0.1543, 0.8457, 0.6486], ["O", "2d", "1/3", "2/3", 0.8029], ["O", "3f", 0.5, 0, 0.5], ["O", "6i", 0.1566, 0.8434, 0.1841]], "relaxed_in": "r²SCAN+U (U = 1.7 eV on Mn)", "starting_structure": "a calculated one from the Materials Project", "slab": {"atoms": 200, "thickness_A": 21.7, "surface_cell": {"a": 6.09, "b": 18.57, "gamma": 90.0}}}, "ground_state": {"method": "r²SCAN+U", "program": "dft", "energy_above_hull_meV_per_atom": 0, "magnetic_order": "antiferromagnetic", "kind_of_order_is_decided_in_this_method": false}, "notes_on_the_results": {"notes": ["As cut, the slab has an electric field inside, from a polar cut or from charge that passes between its sides, and it wasn't relaxed. Another termination of this face needn't have one. Such a field tilts a slab's levels, and makes its energy depend on its thickness. So its figures are unreliable, and none is given as a value.", "The cut breaks 8.8 Nb–O (2.08 to 2.23 Å), 7.1 Nb–Nb (2.79 to 2.82 Å) and 5.3 Mn–O (2.04 to 2.17 Å) bonds per nm², for the two new faces together.", "The remaining notes are on the crystal's structure and ground state.", "The lowest calculated mixture of competing phases rests on the fitted energy of Mn, with which that metal's compounds are usually off by 0.1 eV for each of its atoms, and seldom by over 0.3. Alloys and other metal-rich compounds of Mn are left out in r²SCAN+U, and one of them might lower the mixture.", "The magnetic order is undecided, since the lowest states are too close to rank with confidence.", "The gap depends on the order: in r²SCAN+U and on the same k-points, another state, with a net moment of 5.0 μB per formula unit, has a gap that is 0.11 eV narrower."], "on_the_method": {"known_error": "None applies, since it gives no value."}}, "run_times": {"this_property": ["The learned potential PET-OMat, first guess at the structure, which DFT may not use (40 atoms): 11 s on 4 vCPUs (AMD EPYC).", "The learned potential PET-OMat, screening and relaxations of candidate slabs, 5 runs: from 10 s (at most 96 atoms) to 18 min (at most 200 atoms, 10 faces) on 16 vCPUs (AMD EPYC), summing to 30 min.", "r²SCAN+U single point, 16 runs (spin-polarised): from 14 s (40 atoms, 75 k-points) to 18 min (120 atoms, 27 k-points, cell with vacuum) on 16 vCPUs (AMD EPYC), summing to 77 min.", "r²SCAN+U single point, 3 runs (200 atoms, spin-polarised, cell with vacuum): from 17 min (10 k-points) to 24 min (27 k-points) on 32 vCPUs (AMD EPYC), summing to 63 min.", "r²SCAN+U single point, 5 runs (spin-polarised): from 44 s (40 atoms, 405 k-points) to 8.7 min (80 atoms, 270 k-points) on 16 vCPUs, summing to 19 min.", "r²SCAN+U single point, 2 runs (40 atoms, spin-polarised): 2.3 min (70 k-points) and 9.0 min (81 k-points, cell with vacuum) on 4 vCPUs (Intel Xeon).", "r²SCAN+U relaxation in a fixed cell, 2 runs (spin-polarised, cell with vacuum, 6 steps): 65 s (40 atoms, 16 k-points) and 1.8 min (80 atoms, 12 k-points) on 16 vCPUs.", "r²SCAN+U relaxation in a fixed cell, 2 runs (spin-polarised, cell with vacuum): 7 s (40 atoms, 36 k-points, 7 steps) and 10 s (80 atoms, 24 k-points, 5 steps) on one H100 GPU.", "r²SCAN+U relaxation in a fixed cell, 6 runs (spin-polarised, cell with vacuum): from 2.7 min (80 atoms, 36 k-points, 6 steps) to 12 min (120 atoms, 8 k-points, 8 steps) on 16 vCPUs (AMD EPYC), summing to 45 min.", "r²SCAN+U relaxation in a fixed cell (200 atoms, 12 k-points, spin-polarised, cell with vacuum, 7 steps): 18 min on 32 vCPUs (AMD EPYC).", "r²SCAN+U single point with band energies, 4 runs (spin-polarised): from 13 s (40 atoms, 36 k-points, bands at 1 k-point) to 6.9 min (120 atoms, 10 k-points, bands at 14 k-points, cell with vacuum) on 16 vCPUs (AMD EPYC), summing to 12 min.", "HSE06 single point with band energies (40 atoms, 36 k-points, bands at 1 k-point, spin-polarised): 84 s on 32 vCPUs (AMD EPYC).", "HSE06 single point, 2 runs (spin-polarised, cell with vacuum): 5.2 min (40 atoms, 16 k-points) and 16 min (80 atoms, 6 k-points) on 16 vCPUs (AMD EPYC).", "HSE06 single point, 2 runs (8 k-points, spin-polarised, cell with vacuum): 8.9 min (80 atoms) and 39 min (120 atoms) on 32 vCPUs.", "Together these used 126 vCPU-hours and 17 s of an H100.", "These runs were for 6 cuts of its faces together."]}}